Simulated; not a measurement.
{"formula": "Sr2LaGa4", "space_group": "Immm", "property": "relaxed structure and formation energy", "method": {"name": "r²SCAN", "program": "dft", "known_error": "On alloys and other crystals with few anions or none in our tests, it missed measured formation enthalpies by 0.05 eV per atom and volumes by 1.5% on average. Its competing phases and elements may have used one too. Put on one zero, their energies agreed within 0.13 meV per atom in nine of ten, but about one magnetic run in fifty ended in another state."}, "notes": ["A learned potential took the relaxation's first steps, and DFT finished it. No distortion of lower symmetry was looked for, except any that an order of spins or orbitals brings, so the crystal may be unstable against one.", "The hull is built from a list of measured and predicted phases of these elements, in the same method. Most of those were relaxed by a learned potential and then loosely by DFT, which in a few left the potential's cell as it was.", "The states at the Fermi level are averaged over about 0.1 eV.", "A label such as Ga1 counts that element's sites, in the structure's order.", "Our list of phases has no other structure of this formula, so none was compared."], "values": {"formation_energy_eV_per_atom": -0.623, "energy_above_hull_meV_per_atom": 15, "cohesive_energy_eV_per_atom": 3.32, "band_gap_eV": 0.0, "states_at_fermi_level_per_eV_per_atom": 0.55, "unenhanced_sommerfeld_coefficient_mJ_per_K2_per_mol_of_atoms": 1.29, "density_g_per_cm3": 5.04, "volume_Å3_per_atom": 27.93, "magnetic_order": "none", "dimensions_of_bonding": 3, "is_polar": false, "nearest_neighbours_Å": {"Ga–Ga": 2.47, "Sr–Ga": 3.28, "La–Ga": 3.39}, "neighbours": {"Sr": "7 Ga (2 at 3.28, 4 at 3.32 and 1 at 3.67 Å) and 4 Sr at 4.12 Å", "La": "12 Ga (8 at 3.39 and 4 at 3.44 Å)", "Ga1": "2 Ga at 2.54 Å (117° apart), 5 Sr (4 at 3.32 and 1 at 3.67 Å) and 2 La at 3.44 Å", "Ga2": "3 Ga (1 at 2.47 and 2 at 2.54 Å), 2 Sr at 3.28 Å and 4 La at 3.39 Å"}, "lowest_mixture_of_other_formulas": [{"formula": "Sr8Ga7", "space_group": "P2_13", "share_of_atoms": 0.476, "formation_energy_eV_per_atom": -0.481, "structure_is_from": "the Materials Project"}, {"formula": "LaGa2", "space_group": "P6/mmm", "share_of_atoms": 0.429, "formation_energy_eV_per_atom": -0.819, "structure_is_from": "the Materials Project"}, {"formula": "SrGa2", "space_group": "P6/mmm", "share_of_atoms": 0.095, "formation_energy_eV_per_atom": -0.602, "structure_is_from": "the Materials Project"}], "energy_above_that_mixture_meV_per_atom": 15}, "structure": {"cell": {"a": 4.341, "b": 4.585, "c": 19.645}, "sites": [["Sr", "4i", 0, 0, 0.1826], ["La", "2b", 0, 0.5, 0.5], ["Ga", "4i", 0, 0, 0.3696], ["Ga", "4j", 0.5, 0, 0.4372]], "relaxed_in": "r²SCAN", "before_relaxation": {"source": "a calculated one from the Alexandria database", "space_group": "Immm", "cell": {"a": 4.379, "b": 4.547, "c": 19.867}, "sites": [["Sr", "4i", 0, 0, 0.1832], ["La", "2b", 0, 0.5, 0.5], ["Ga", "4i", 0, 0, 0.3689], ["Ga", "4j", 0.5, 0, 0.4373]]}}, "notes_on_the_results": {"notes": ["The formation energy is relative to fcc Sr (ferromagnetic in r²SCAN, unlike the real metal; the moments lower it by about 8 meV per atom), double hcp La and α-Ga.", "The relaxed crystal is itself among the listed phases, one from Alexandria.", "No moments survive from a start with parallel spins."]}, "run_times": {"relaxation_and_ground_state": ["The learned potential PET-MAD, first guess at the structure, which DFT may not use (7 atoms): 17 s on 4 vCPUs (AMD EPYC).", "r²SCAN single point, 4 runs (7 atoms): from 10 s (160 k-points, light settings) to 18 s (48 k-points, spin-polarised) on 4 vCPUs (AMD EPYC), summing to 60 s.", "r²SCAN relaxation (7 atoms, 200 k-points, 6 steps): 13 s on 16 vCPUs (AMD EPYC).", "r²SCAN single point with band energies (7 atoms, 243 k-points, bands at 220 k-points): 13 s on 16 vCPUs (AMD EPYC).", "Together these used 12 vCPU-minutes."]}}